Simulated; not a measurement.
{"reaction": "[Ni(H₂O)₆]²⁺ + C₂H₄NO₂⁻ ⇌ [Ni(C₂H₄NO₂)(H₂O)₄]⁺ + 2 H₂O", "what": "Binding of C₂H₄NO₂⁻, to give Ni(II) with 1 × acetohydroxamate, at a net charge of +1", "ligand": {"name": "acetohydroxamate", "as_a_neutral_molecule": "C₂H₅NO₂", "SMILES_without_its_movable_protons,_and_with_its_donors_numbered": "CC(=[O:1])[N-:3][O-:2]"}, "about": "An equilibrium in water at 25 °C and infinite dilution, of the sort that decides what wet etches, cleans and polishes dissolve and keep in solution. A complex here has one central atom, and is given in its lowest form found, with whatever number of bound waters that has. Ions and ligands are crossed to fill series, so many of these species would really precipitate, polymerise or react further, or form too slowly to be seen, and none of that is considered.", "series": ["Binding of C₂H₄NO₂⁻, to give M(II) with 1 × acetohydroxamate, at a net charge of +1", "Binding of L, with a charge of −1, to give Ni(II) with 1 × L, at a net charge of +1", "Binding of C₂H₄NO₂⁻, to give Ni(II) with n × acetohydroxamate, at a net charge of +2 − n"], "method": {"solvent": "There are two models of the water, both inside a continuum. The fuller one gives each solute 12 explicit outer waters, beyond any that are bound to its centre. The other has no outer waters. The continuum has no hydrogen bonds, and hydrates small or highly charged ions too weakly, so without outer waters a reaction that neutralises charge is often too favourable by many powers of ten.", "structures": "The learned potential OrbMol-v2, with a cheap continuum and corrections from DFT, searched the number of bound waters, the donors, the protons' places, the shape and the conformation. The lowest forms were then relaxed in B3LYP-D4 by PySCF, in C-PCM water with SMD's radii, with def2-SVP on H to F, def2-TZVP on heavier atoms (less the main groups' f functions), and diffuse functions on N, chalcogens and halogens. They were ranked by their free energy in ωB97M-V, the main method, less 8 kJ/mol for each bound water, which is our estimate of its gain from outer waters. The lowest was given outer waters, as were any close second and any likely form with one or two more bound waters, which may last only among outer ones. The lowest of those was then taken, by that method and the potential's vibrations, or by DFT's own where those were in doubt. It's used in every method. The model with no outer waters uses the form from which that cluster was begun, which needn't be its own lowest. Except under its clusters, a species is described below as it is with no outer waters.", "outer_waters": "The learned potential searched about 250 arrangements of the outer waters on that form, and B3LYP-D4 relaxed the whole of the likeliest cluster in which the solute keeps its protons and ligands. Its vibrations are from one-sided differences of DFT's forces, less the potential's estimate of their anharmonic error. A solute X has the chemical potential of X(H₂O)₁₂, less that of (H₂O)₁₂ at a twelfth of the liquid's concentration. One minimum so stands for the liquid's many arrangements. Bound waters may come off as it relaxes, which leaves more than 12 outer ones, and those further ones are subtracted at water's own chemical potential. The solute's conformation isn't searched again among the waters, so it may keep an inner hydrogen bond that they would really open. A free ligand, or an ion with only water's ligands, usually has the mean of two or three independent searches. Any CCSD(T) value with outer waters is ωB97M-V's, plus what CCSD(T) changes in the reaction without them, in which each proton is for this counted as H₃O⁺ less H₂O. There is none if a species has another form among the waters.", "free_energies": "All methods share the terms for nuclear motion: a rigid rotor with B3LYP-D4's unscaled harmonic vibrations, from differences of its forces, with Grimme's free-rotor entropy for modes under about 100 cm⁻¹. Small imaginary wavenumbers, which waters' nearly free turns often give, count as real. The terms include the spin's multiplicity and the symmetry number, which for a complex and its clusters is that of its donors on the nearest ideal polyhedron, halved if it's chiral and its ligand isn't. A linear complex has the whole molecule's, if that is larger. Other forms, conformers and orbital degeneracy aren't counted. Solutes are at 1 mol/L, and water is the pure liquid.", "energies": "Final energies are single points by PySCF, in the def2-TZVPD basis with density fitting, in SMD's continuum of water at 25 °C, with SMD18's radii for Br and I and at least 2 Å for each metal. Elements past Kr have def2's scalar-relativistic core potentials, and there is no other relativity, no spin–orbit coupling and no counterpoise correction. The second continuum is C-PCM, with 1.2 times the van der Waals radii (1.32 Å for H, and at least 2.4 Å for metals) and no surface tensions. The values in a vacuum are on the same structures. There most ions with two or more negative charges don't bind their last electrons, which only the basis holds in. Open shells are unrestricted. Several fillings of the centre's open shell were tried where its levels lie close. ", "water": "With outer waters, a water molecule's chemical potential is the step from (H₂O)₁₂ to (H₂O)₁₃, by the means of about 16 searches of each. Without them, it's that of one molecule in the continuum, at 55.34 mol/L.", "properties": "Charges, spins and Wiberg's bond orders are of ωB97M-V's orbitals in SMD, in intrinsic atomic orbitals that are built on the free atoms' Hartree–Fock orbitals. The frontier levels are that calculation's too, where the lowest empty one is often a diffuse state, and the dipole is about the centre of mass.", "tests": "Of 464 species that were searched again with twice the starts, 13 came out over 14 kJ/mol lower with outer waters, which is 2.5 powers of ten in a constant, and 13 as much higher. The largest fall was 25 kJ/mol. Of 925 searches of outer waters on ions that had several, 1 ended over 25 kJ/mol above their middle one, or the lower of two. Such a stray is left out, but wouldn't be noticed in a complex with a ligand, which nearly always has only one. In 189 reactions with no outer waters, ωB97M-V/def2-QZVPPD was 2.9 kJ/mol from the main method on average (4.2% of their free energies' mean size). In 189 reactions with no outer waters, ωB97M-V by Psi4 was 0.9 kJ/mol from the main method on average (1.3% of their free energies' mean size).", "runs": "The runs below include those on rival forms, whose warnings needn't apply to the forms that are used."}, "doubts": ["Some of these results are doubtful; see the notes after them."], "results": [{"model": "with 12 outer waters", "equation": "[Ni(H₂O)₆]²⁺ + C₂H₄NO₂⁻ ⇌ [Ni(C₂H₄NO₂)(H₂O)₄]⁺ + 2 H₂O", "known_error": "Against 553 binding constants that were measured, or follow from measured constants, ωB97M-V's values with 12 outer waters were 2.5 powers of ten off on average (50% of their mean size), with a mean error of +1.8. The other methods' average misses were: PBE0-D3(BJ) 3.3, r²SCAN-D4 2.9, CCSD(T) 2.5 (on 131). Between like-charged cases that differ only in the ion or the ligand, the 2741 changes were off by 67% of their measured mean size, and 92% of the 1754 of a power of ten or more had the right sign. Within one oxidation state, the 2708 changes were off by 67% of their measured mean size, and 92% of the 1736 of a power of ten or more had the right sign. The check of ωB97M-V, whose marks were 2 powers of ten, 50% and 85%, was missed. For the 172 with a ligand that we class, like this one, as binding by two donors, the mean error was +2.3, with a standard deviation of 1.8. For the 137 with this case's charges, the mean error was +1.3, with a standard deviation of 2.0. For the 43 with this ion, the mean error was +3.4, with a standard deviation of 2.5. For the 3 with this ligand, the mean error was +2.6.", "scatter": "Independent searches of one solute's outer waters scatter by about 6 kJ/mol, which here is a standard deviation of about 1.3 in the value.", "log₁₀ K of binding": {"ωB97M-V": 9.2, "PBE0-D3(BJ)": 10.0, "r²SCAN-D4": 9.2}, "agreement": "The 3 methods agree in sign, and span 0.8, or 9% of ωB97M-V's value. They share the structures and the model of the water, whose errors aren't in that spread."}, {"model": "with no outer waters", "equation": "[Ni(H₂O)₆]²⁺ + C₂H₄NO₂⁻ ⇌ [Ni(C₂H₄NO₂)(H₂O)₄]⁺ + 2 H₂O", "known_error": "Against 553 binding constants that were measured, or follow from measured constants, ωB97M-V's values with no outer waters were 9.3 powers of ten off on average (185% of their mean size), with a mean error of +9.3. The other methods' average misses were: PBE0-D3(BJ) 10.0, r²SCAN-D4 10.1, LC-ωPBE-D3(BJ) 10.4, CCSD(T) 9.1 (on 188). Between like-charged cases that differ only in the ion or the ligand, the 2741 changes were off by 121% of their measured mean size, and 93% of the 1754 of a power of ten or more had the right sign. Within one oxidation state, the 2708 changes were off by 120% of their measured mean size, and 93% of the 1736 of a power of ten or more had the right sign. The check of ωB97M-V, whose marks were 2 powers of ten, 50% and 85%, was missed. For the 172 with a ligand that we class, like this one, as binding by two donors, the mean error was +9.8, with a standard deviation of 4.6. For the 137 with this case's charges, the mean error was +7.7, with a standard deviation of 4.2. For the 43 with this ion, the mean error was +9.3, with a standard deviation of 5.4. For the 3 with this ligand, the mean error was +12.1.", "log₁₀ K of binding": {"ωB97M-V": 17.3, "PBE0-D3(BJ)": 17.1, "r²SCAN-D4": 17.8, "LC-ωPBE-D3(BJ)": 18.0}, "agreement": "The 4 methods agree in sign, and span 0.9, or 5% of ωB97M-V's value. They share the structures and the model of the water, whose errors aren't in that spread.", "in_another_continuum": {"ωB97M-V in C-PCM": 23.3}}], "free_energy's_parts_kJ_per_mol": {"ωB97M-V energy in a vacuum": -974.1, "ωB97M-V SMD solvation": 894.0, "B3LYP-D4 nuclear motion, with spin and symmetry": -18.8, "total with no outer waters": -98.9, "ωB97M-V change to the model with outer waters": 46.4, "total with 12 outer waters": -52.5}, "species": [{"species": "[Ni(H₂O)₆]²⁺", "spin": "triplet", "spins_tried": ["triplet"], "ωB97M-V_⟨S²⟩": 2.003, "coordination_number": 6, "shape": "octahedral", "bonds_to_the_centre": [{"donor": "H₂O", "B3LYP-D4_lengths_Å": [2.083, 2.084, 2.085, 2.086, 2.086, 2.088], "ωB97M-V_bond_orders": [0.17, 0.17, 0.17, 0.17, 0.17, 0.16]}], "ωB97M-V_charges_e": {"Ni": 1.42, "H₂O, on average": 0.1}, "ωB97M-V_spin_on_the_centre": 1.78, "most_positive_proton": {"on": "O", "ωB97M-V_charge_e": 0.436, "B3LYP-D4_bond_length_Å": 0.972}, "ωB97M-V_levels_eV": {"highest filled": -11.33, "lowest empty": 0.349}, "ωB97M-V_dipole_D": 3.65, "ωB97M-V_SMD_solvation_energy_kJ_per_mol": -916.6, "B3LYP-D4_zero_point_energy_kJ_per_mol": 390.5, "B3LYP-D4_symmetric_stretch_of_the_bonds_to_the_centre_cm⁻¹": 361, "symmetry_number": 24, "searched": {"relaxations by the learned potential": 264, "constitutions ranked by DFT": 7, "forms that DFT began to relax": 5}, "its_clusters_with_outer_waters": [{"hydrogen_bonds_given_to_the_outer_waters": 12, "hydrogen_bonds_taken_from_them": 6, "ωB97M-V_charge_on_them_e": 0.51, "B3LYP-D4_bonds_to_the_centre_Å": {"H₂O": [2.1, 2.103, 2.104, 2.112, 2.113, 2.114]}, "ωB97M-V_chemical_potential_less_that_with_no_outer_waters_kJ_per_mol": -19.2}, {"hydrogen_bonds_given_to_the_outer_waters": 12, "hydrogen_bonds_taken_from_them": 5, "ωB97M-V_charge_on_them_e": 0.55, "B3LYP-D4_bonds_to_the_centre_Å": {"H₂O": [2.098, 2.099, 2.101, 2.102, 2.119, 2.124]}, "ωB97M-V_chemical_potential_less_that_with_no_outer_waters_kJ_per_mol": -19.9}, {"hydrogen_bonds_given_to_the_outer_waters": 12, "hydrogen_bonds_taken_from_them": 5, "ωB97M-V_charge_on_them_e": 0.56, "B3LYP-D4_bonds_to_the_centre_Å": {"H₂O": [2.079, 2.094, 2.108, 2.108, 2.121, 2.14]}, "ωB97M-V_chemical_potential_less_that_with_no_outer_waters_kJ_per_mol": -19.3}]}, {"species": "C₂H₄NO₂⁻", "spin": "singlet", "the_ligands'_movable_protons_are_on": {"amide N": 1}, "most_positive_proton": {"on": "N", "ωB97M-V_charge_e": 0.31, "B3LYP-D4_bond_length_Å": 1.021}, "ωB97M-V_most_negative_donor's_charge_e": -0.87, "ωB97M-V_levels_eV": {"highest filled": -7.599, "lowest empty": 1.267}, "ωB97M-V_dipole_D": 9.91, "ωB97M-V_SMD_solvation_energy_kJ_per_mol": -333.8, "B3LYP-D4_zero_point_energy_kJ_per_mol": 171.4, "symmetry_number": 1, "searched": {"relaxations by the learned potential": 132, "constitutions ranked by DFT": 3, "forms that DFT began to relax": 5}, "its_clusters_with_outer_waters": [{"hydrogen_bonds_given_to_the_outer_waters": 1, "hydrogen_bonds_taken_from_them": 6, "ωB97M-V_charge_on_them_e": -0.44, "ωB97M-V_chemical_potential_less_that_with_no_outer_waters_kJ_per_mol": -36.2}, {"hydrogen_bonds_given_to_the_outer_waters": 0, "hydrogen_bonds_taken_from_them": 6, "ωB97M-V_charge_on_them_e": -0.5, "ωB97M-V_chemical_potential_less_that_with_no_outer_waters_kJ_per_mol": -40.7}, {"hydrogen_bonds_given_to_the_outer_waters": 1, "hydrogen_bonds_taken_from_them": 5, "ωB97M-V_charge_on_them_e": -0.44, "ωB97M-V_chemical_potential_less_that_with_no_outer_waters_kJ_per_mol": -32.3}]}, {"species": "[Ni(C₂H₄NO₂)(H₂O)₄]⁺", "spin": "triplet", "spins_tried": ["triplet"], "ωB97M-V_⟨S²⟩": 2.003, "coordination_number": 6, "shape": "octahedral", "opposite_each_other": ["H₂O and H₂O", "H₂O and O on N of C₂H₄NO₂", "H₂O and carbonyl O of C₂H₄NO₂"], "bonds_to_the_centre": [{"donor": "O on N of C₂H₄NO₂", "B3LYP-D4_lengths_Å": [2.017], "ωB97M-V_bond_orders": [0.23]}, {"donor": "carbonyl O of C₂H₄NO₂", "B3LYP-D4_lengths_Å": [2.044], "ωB97M-V_bond_orders": [0.2]}, {"donor": "H₂O", "B3LYP-D4_lengths_Å": [2.104, 2.106, 2.124, 2.126], "ωB97M-V_bond_orders": [0.15, 0.15, 0.15, 0.15]}], "ωB97M-V_charges_e": {"Ni": 1.38, "C₂H₄NO₂": -0.72, "H₂O, on average": 0.09}, "ωB97M-V_spin_on_the_centre": 1.77, "the_ligands'_movable_protons_are_on": {"amide N": 1}, "most_positive_proton": {"on": "O", "ωB97M-V_charge_e": 0.434, "B3LYP-D4_bond_length_Å": 0.971}, "ωB97M-V_levels_eV": {"highest filled": -8.526, "lowest empty": 0.519}, "ωB97M-V_dipole_D": 2.14, "ωB97M-V_SMD_solvation_energy_kJ_per_mol": -294.8, "B3LYP-D4_zero_point_energy_kJ_per_mol": 436.3, "symmetry_number": 1, "searched": {"relaxations by the learned potential": 176, "constitutions ranked by DFT": 26, "forms that DFT began to relax": 9}, "other_forms": [{"form": "[Ni(C₂H₄NO₂)(H₂O)₅]⁺", "spin": "triplet", "shape": "octahedral", "donors": {"carbonyl O of C₂H₄NO₂": 1, "H₂O": 5}, "the_ligands'_movable_protons_are_on": {"amide N": 1}, "free_energy_above_it_with_no_outer_waters_kJ_per_mol": {"ωB97M-V": 31.7, "PBE0-D3(BJ)": 26.2, "r²SCAN-D4": 24.9, "LC-ωPBE-D3(BJ)": 33.7}}, {"form": "[Ni(C₂H₄NO₂)(H₂O)₃]⁺", "spin": "triplet", "shape": "square pyramidal", "donors": {"carbonyl O of C₂H₄NO₂": 1, "O on N of C₂H₄NO₂": 1, "H₂O": 3}, "the_ligands'_movable_protons_are_on": {"amide N": 1}, "free_energy_above_it_with_no_outer_waters_kJ_per_mol": {"ωB97M-V": 20.7, "PBE0-D3(BJ)": 16.0, "r²SCAN-D4": 22.6, "LC-ωPBE-D3(BJ)": 14.9}}], "B3LYP-D4_harmonic_wavenumbers_cm⁻¹": "110i 68i 49 89 102 106 111 117 133 137 139 149 156 184 236 255 278 290 308 315 344 424 450 452 455 471 522 533 544 561 583 586 634 683 991 1018 1038 1111 1323 1375 1416 1432 1540 1577 1577 1580 1584 1631 3043 3126 3152 3558 3744 3749 3752 3753 3817 3824 3825 3827", "B3LYP-D4_atoms_Å": "Ni 0.000 0.000 0.000; C 1.187 1.802 3.628; C 0.640 1.369 2.304; O 0.957 0.244 1.789; N -0.189 2.171 1.660; O -0.719 1.829 0.455; H 0.907 1.062 4.394; H 0.814 2.792 3.925; H 2.287 1.829 3.572; O -1.663 -0.961 0.911; O -1.031 -0.173 -1.826; O 1.606 0.835 -1.111; O 0.873 -1.885 -0.348; H -1.405 -1.500 1.676; H 2.473 0.486 -0.845; H -1.992 -0.064 -1.744; H 1.141 -2.342 0.466; H 0.286 -2.507 -0.807; H -0.468 3.076 2.039; H 1.665 1.793 -0.967; H -2.272 -0.295 1.269; H -0.754 0.488 -2.482", "its_clusters_with_outer_waters": [{"hydrogen_bonds_given_to_the_outer_waters": 9, "hydrogen_bonds_taken_from_them": 5, "ωB97M-V_charge_on_them_e": 0.2, "B3LYP-D4_bonds_to_the_centre_Å": {"O on N of C₂H₄NO₂": [2.048], "carbonyl O of C₂H₄NO₂": [2.078], "H₂O": [2.098, 2.102, 2.113, 2.119]}, "ωB97M-V_chemical_potential_less_that_with_no_outer_waters_kJ_per_mol": -27.6}], "the_first_cluster's_B3LYP-D4_atoms_Å": "Ni 0.000 0.000 0.000; C 1.216 1.692 3.726; C 0.619 1.289 2.416; O 0.952 0.206 1.835; N -0.272 2.083 1.852; O -0.857 1.736 0.667; H 1.006 0.908 4.470; H 0.817 2.651 4.083; H 2.308 1.767 3.614; O -1.552 -1.178 0.832; O -1.089 -0.105 -1.790; O 1.572 1.085 -0.878; O 1.033 -1.782 -0.471; H -1.278 -1.798 1.557; H 2.046 0.550 -1.555; H -2.052 0.095 -1.658; H 1.378 -2.196 0.352; H 0.410 -2.412 -0.910; H -0.601 2.966 2.257; H 1.346 1.945 -1.307; H -2.270 -0.627 1.196; H -0.796 0.515 -2.505; O 0.904 3.448 -2.107; H 1.516 4.183 -2.259; H 0.124 3.812 -1.610; O -1.362 3.937 -0.722; H -2.013 3.680 -1.418; H -1.170 3.082 -0.245; O -0.836 -2.867 -2.102; H -1.061 -1.910 -2.141; H -1.609 -3.289 -1.698; O -0.504 1.748 -3.692; H 0.124 2.396 -3.292; H -0.155 1.530 -4.569; O -4.277 3.229 2.559; H -3.457 3.756 2.394; H -4.324 3.133 3.522; O -3.695 0.592 -1.418; H -3.735 0.737 -0.434; H -4.407 -0.027 -1.638; O -2.935 2.901 -2.778; H -3.320 2.116 -2.328; H -2.154 2.536 -3.244; O -1.923 4.542 1.939; H -1.821 4.541 0.960; H -1.816 5.465 2.215; O 1.856 -2.300 2.101; H 2.719 -2.526 2.479; H 1.734 -1.328 2.221; O -0.734 -2.905 2.760; H -0.972 -3.817 2.538; H 0.240 -2.848 2.617; O -3.348 1.002 1.195; H -2.436 1.361 1.013; H -3.789 1.709 1.721; O 2.664 -0.849 -2.496; H 3.610 -1.024 -2.384; H 2.217 -1.383 -1.801"}], "notes_on_the_results": {"doubts": ["[Ni(C₂H₄NO₂)(H₂O)₄]⁺: It has an imaginary wavenumber of 110i cm⁻¹, which was counted as real, so it may not be a minimum."]}, "run_times": ["a search by a learned potential (OrbMol-v2, with a cheap continuum), with single points by B3LYP-D4 in C-PCM water in PySCF, 3 runs (3 to 19 atoms): 18 to 114 s each on 8 vCPUs (AMD EPYC, Intel Xeon).", "relaxation of the likeliest forms by B3LYP-D4 in C-PCM water, in PySCF, 2 runs (19 to 22 atoms): 192 to 481 s each on 8 vCPUs (AMD EPYC).", "a search by a learned potential (OrbMol-v2, with a cheap continuum), with single points and forces by B3LYP-D4 in C-PCM water in PySCF, 2 runs (19 to 25 atoms): 189 to 1,306 s each on 8 vCPUs (AMD EPYC).", "relaxation of the likeliest forms by B3LYP-D4 in C-PCM water, in PySCF, 2 runs (3 to 9 atoms): 17 to 93 s each on 4 vCPUs (AMD EPYC).", "vibrations by B3LYP-D4 in C-PCM water, in PySCF, 2 runs (3 to 9 atoms): 5 to 78 s each on 4 vCPUs (AMD EPYC).", "def2-TZVPD single points in PySCF, in four functionals in SMD water, and in ωB97M-V also in C-PCM and a vacuum, 10 runs (3 to 25 atoms): 11 to 1,271 s each on 4 vCPUs (AMD EPYC).", "vibrations by B3LYP-D4 in C-PCM water, in PySCF, 4 runs (19 to 25 atoms): 258 to 1,077 s each on 16 vCPUs (AMD EPYC, Intel Xeon).", "a search of outer waters by a learned potential (OrbMol-v2, with a cheap continuum), 7 runs (45 to 58 atoms): 548 to 1,250 s each on 32 vCPUs (AMD EPYC, Intel Xeon).", "relaxation with outer waters by B3LYP-D4 in C-PCM water, in PySCF, 6 runs (45 to 55 atoms): 531 to 1,260 s each on 16 vCPUs (AMD EPYC, Intel Xeon).", "vibrations with outer waters by B3LYP-D4 in C-PCM water, in PySCF, 16 runs (45 to 58 atoms): 1,461 to 2,333 s each on 32 vCPUs (AMD EPYC, Intel Xeon).", "def2-TZVPD single points in PySCF, in three functionals in SMD water, 6 runs (45 to 55 atoms): 572 to 1,486 s each on 16 vCPUs (AMD EPYC, Intel Xeon).", "relaxation of the likeliest forms by B3LYP-D4 in C-PCM water, in PySCF (25 atoms): 1,039 s on 16 vCPUs (AMD EPYC).", "relaxation with outer waters by B3LYP-D4 in C-PCM water, in PySCF (58 atoms): 1,277 s on 32 vCPUs (AMD EPYC).", "def2-TZVPD single points in PySCF, in three functionals in SMD water (58 atoms): 988 s on 32 vCPUs (AMD EPYC)."]}